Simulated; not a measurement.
{"formula": "La6Si2C", "space_group": "P2_1/c", "property": "Bader charges", "method": {"name": "r²SCAN, with Bader's analysis of the density", "program": "our DFT code", "known_error": "In our tests on over 100 crystals, our DFT code's and VASP's mean charges of an element differed by 0.01 e in the median, and by about 0.3 e at most, in perchlorates, where our DFT code's match a calculation with all the electrons."}, "notes": ["Sites are numbered by element in the order of the structure's list, and are given only where an element's atoms differ by 0.05 e or more.", "A Bader charge is not an oxidation state: in a salt it's usually smaller, and in an alloy it also counts how the atoms share the space.", "Our own script averages the atoms' charges, and gives any maximum of the density on a bond between two like atoms of a non-metal or metalloid to those atoms.", "The remaining notes are on the crystal's structure and ground state.", "r²SCAN can give a metal moments that are too large, or that the real one lacks, and can choose the wrong order."], "caution": "Some of these results are doubtful; see the notes after them.", "values": {"mean_charges_e": null}, "structure": {"cell": {"a": 6.676, "b": 8.016, "c": 11.963, "beta": 121.92}, "sites": [["La", "4e", 0.1219, 0.0293, 0.2435], ["La", "4e", 0.2014, 0.6941, 0.0555], ["La", "4e", 0.3798, 0.1599, 0.0537], ["Si", "4e", 0.318, 0.1161, 0.7481], ["C", "2a", 0, 0, 0]], "relaxed_in": "r²SCAN", "starting_structure": "a calculated one from the Alexandria database"}, "ground_state": {"method": "r²SCAN", "program": "our DFT code", "energy_above_hull_meV_per_atom": 8, "magnetic_order": "ferromagnetic", "kind_of_order_is_decided_in_this_method": false}, "notes_on_the_results": {"notes": ["A run for this analysis departs from the ground state's: a moment differs by 0.36 μB. So one of the two isn't converged, or they are in different states. For that reason its figures, which follow, don't count as the crystal's values.", "Bader charges, in e, as each element's mean: La +1.00, Si −2.03 and C −1.97.", "Where an element's atoms differ, their charges by site are: La1 +1.06, La2 +0.88 and La3 +1.06.", "The atoms' regions have mean volumes, in Å³, of: La 30.2, Si 36.2 and C 18.3.", "The remaining notes are on the crystal's structure and ground state.", "The magnetic order is undecided, since a rougher run with opposed spins, which are slight within the atomic spheres, ended near or below parallel spins and wasn't followed up."]}, "run_times": {"this_property": ["Our DFT code, r²SCAN single point with Bader charges, 2 runs (18 atoms, 180 k-points, spin-polarised): 3.6 to 11 min each on 16 vCPUs (AMD EPYC)."]}}